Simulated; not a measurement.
{"material": "amorphous SiO₂/largely crystalline HfO₂ with an oxide layer of 75% Lu and 25% Ho", "family": "dipole layers between amorphous silica and largely crystalline hafnia", "design": {"dopant": "Ho", "codopant": "Lu", "share": 75}, "added_cations_1e14_per_cm2": {"Ho": 1.81, "Lu": 5.44}, "method": "Learned potentials made this structure. NEP89 quenched the two films, and PET-MAD relaxed them, and then, with every mass set to 25 u, melted the middle of the stack at 5000 K, held it at 3200 K for 4.5 ps, cooled it to 1400 K in 9 ps and then to 100 K, and relaxed it. r²SCAN in our DFT code at 500 eV (PAW, Γ point, dipole correction) then relaxed it for up to 12 steps, towards 0.12 eV/Å. Atoms tagged 0 stayed where the potentials put them, and those tagged 2 moved as one body. The undoped stacks' and crystalline oxides' values were calculated beforehand in our DFT code, with the same PAW files. A threshold shift is the vacuum step of a blank, which is the same stack with a layer of HfO₂, less this stack's. The learned potential is poor for open 4f shells, so it melted Y in place of Ho, and only the DFT relaxation tells the two apart. There Ho is trivalent, with its 4f electrons held in the core, so their levels are left out of the gap.", "check_against_measurements": "This method missed its check: for six elements, differences between mean shifts were 0.32 V off, where 0.25 was allowed and predicting no change gives 0.44. That supports a large change's direction, and not its size. The other quantities are unchecked. No measured shift was compared for Ho. No measured shift was compared for Lu.", "limits": "There is no silicon channel, gate metal or fixed charge, and the layer was put at the interface by hand. The potentials have no explicit long-range electrostatics. PET-MAD's energies favour large dipoles more than r²SCAN's do, so it probably exaggerates differences between layers. The slab's free faces can set its gap. The melt's height is fixed by an assumed volume for each oxide, which the added thickness mostly repeats.", "note": "This is one small glass. Its step scatters from glass to glass by 0.6 to 1.2 V, depending on the layer, so only the mean of many is a prediction. A state's shares are as our DFT code divides it among the atoms, and another division would give other shares.", "caution": "Some of these results are doubtful; see the notes after them.", "zero_of_the_shifts": "The blank only adds HfO₂ to HfO₂, which should shift nothing, yet its vacuum step lies 0.26 ± 0.05 V from that of the stack with no layer, for an unknown cause. So the zero of these shifts is unsure by about that much, and those from the blank were mostly more negative than the measured ones. This layer's mean shift is negative from the blank and positive from the stack with no layer, so the calculation doesn't show which way it moves a threshold.", "threshold_shift_of_all_cells_V": {"mean": -0.136, "standard_error": 0.077, "cells": 128, "mean_from_the_stack_with_no_layer": 0.129}, "r2SCAN": {"vacuum_step_hafnia_less_silica_eV": -0.822, "slab_gap_eV": 4.332, "highest_filled_state_shares": {"O": 0.9, "Si": 0.0, "Hf": 0.02, "Lu": 0.07, "Ho": 0.01}, "lowest_empty_state_shares": {"O": 0.39, "Si": 0.0, "Hf": 0.61, "Lu": 0.0, "Ho": 0.0}, "threshold_shift_V": -0.176, "largest_force_left_eV_per_angstrom": 0.099, "dopants": {"Ho": {"effective_coordination_number": 5.48, "oxygen_bond_angstrom": 2.237, "share_of_its_oxygens_on_Si": 0.17, "share_of_its_oxygens_on_Hf": 0.83}, "Lu": {"effective_coordination_number": 5.84, "oxygen_bond_angstrom": 2.227, "share_of_its_oxygens_on_Si": 0.38, "share_of_its_oxygens_on_Hf": 0.66}}, "Si_O_Si_bridges": 43, "oxygens_on_one_Si": 10, "O_O_bonds": 0}, "structure_from_the_learned_potentials": {"cell_angstrom": [10.5, 10.5, 28.0], "elements": "O O Si Si Si Si O Si O O O Si O O O O O O O O Si Si Si Si O O O O O O O Si O O O O O O Si O Si O O O Si Si Si Si O O Si Si Si O O O Si O O O O O O Si Si Si O O O O O O Hf O O O Hf O Hf O O Hf Hf O Hf O O O O Hf O Hf Hf O O O O O O O O O O O O O O O O Hf O O Hf Hf O Hf O O O O Hf Hf Hf O Hf Hf Hf Hf O O O O O O Hf O O O O Hf Hf O O Hf O O O Lu Lu Ho O O O O O O O Lu Lu O O Lu Lu Ho", "tags": "01000011111001110101001001000010001001101101101111101111101100010011000011211122222122212221112211222121211111121222211212121221121122211211212111111111111111111111", "positions_angstrom": [[1.488, 1.186, 6.834], [3.841, 1.576, 9.74], [5.208, 3.607, 6.178], [2.001, 6.512, 8.399], [0.108, 1.765, 7.529], [2.524, 10.424, 6.608], [8.394, 2.996, 11.356], [0.305, 0.644, 10.358], [0.932, 3.997, 13.279], [3.34, 3.72, 14.496], [7.716, 1.309, 13.107], [10.142, 4.735, 7.829], [2.964, 9.984, 8.127], [10.104, 9.776, 9.819], [4.562, 9.584, 10.191], [5.655, 7.358, 14.862], [0.076, 7.246, 5.035], [10.025, 1.075, 11.719], [6.92, 10.474, 6.047], [6.071, 6.853, 11.21], [5.449, 0.636, 6.381], [6.545, 5.991, 6.32], [4.89, 5.744, 11.424], [3.738, 6.014, 6.043], [5.057, 3.62, 7.795], [5.077, 8.941, 12.833], [7.717, 6.801, 5.564], [5.443, 2.107, 5.702], [2.614, 6.814, 5.211], [1.752, 9.341, 5.677], [2.211, 7.061, 9.888], [5.653, 4.68, 8.858], [9.348, 0.839, 7.02], [1.266, 7.563, 7.403], [8.167, 8.207, 10.642], [9.539, 5.99, 7.008], [3.376, 6.123, 7.628], [2.672, 8.718, 11.856], [8.201, 4.177, 10.264], [9.103, 8.836, 6.15], [4.053, 9.543, 11.755], [0.179, 1.727, 9.147], [10.342, 3.314, 7.048], [9.151, 0.603, 15.587], [8.44, 1.377, 11.696], [9.23, 7.217, 5.964], [2.268, 3.185, 13.38], [5.721, 8.84, 14.3], [4.562, 5.195, 9.933], [9.186, 4.284, 9.038], [3.097, 1.553, 11.182], [4.172, 0.146, 9.006], [2.178, 7.192, 11.525], [6.716, 3.907, 9.777], [8.416, 5.542, 11.12], [0.834, 6.768, 12.231], [7.648, 6.977, 11.562], [7.96, 9.428, 8.244], [1.815, 0.615, 10.838], [7.83, 0.376, 10.546], [6.523, 4.466, 5.752], [3.907, 4.44, 5.615], [3.986, 0.092, 5.861], [8.473, 9.547, 9.794], [1.427, 7.761, 5.786], [8.323, 10.082, 6.818], [5.396, 4.77, 12.583], [3.506, 6.322, 12.088], [5.176, 6.732, 5.853], [1.083, 5.178, 8.439], [6.45, 5.825, 7.971], [5.37, 0.556, 8.0], [7.621, 1.93, 18.759], [5.965, 4.669, 15.306], [7.59, 4.334, 21.143], [7.678, 5.814, 17.092], [2.396, 9.826, 17.559], [8.777, 3.866, 14.403], [7.591, 8.115, 22.522], [0.595, 6.869, 20.94], [4.09, 4.34, 21.152], [5.841, 5.451, 21.426], [4.089, 8.118, 22.528], [9.275, 5.728, 19.362], [5.841, 0.207, 21.434], [0.59, 4.339, 21.152], [9.34, 1.569, 22.915], [5.816, 0.43, 19.326], [2.339, 1.574, 22.922], [4.09, 2.87, 22.546], [5.841, 1.571, 22.912], [0.426, 6.804, 18.919], [7.649, 7.007, 18.766], [0.498, 0.305, 17.46], [2.341, 9.266, 22.959], [2.34, 4.019, 22.965], [2.362, 0.426, 19.302], [2.324, 10.352, 15.678], [9.337, 4.015, 22.964], [0.593, 9.593, 21.142], [4.083, 1.621, 20.959], [1.323, 8.097, 17.598], [2.339, 6.824, 22.906], [2.408, 6.29, 15.252], [7.589, 1.617, 20.957], [9.404, 2.987, 18.712], [2.894, 2.992, 11.842], [5.852, 2.992, 18.99], [4.278, 5.688, 17.18], [5.943, 4.367, 17.308], [7.306, 0.457, 17.236], [4.078, 6.869, 20.942], [5.711, 9.618, 17.775], [0.592, 8.116, 22.527], [5.842, 9.262, 22.954], [2.34, 0.212, 21.44], [7.59, 9.589, 21.136], [9.388, 8.198, 18.735], [7.387, 8.477, 17.127], [4.089, 9.594, 21.142], [0.77, 7.133, 15.834], [0.59, 2.87, 22.547], [4.094, 1.964, 18.851], [9.342, 6.819, 22.894], [9.13, 9.776, 17.395], [9.34, 5.45, 21.426], [2.34, 5.456, 21.431], [4.262, 6.838, 18.816], [5.926, 8.136, 19.143], [5.844, 4.016, 22.965], [5.87, 1.938, 14.766], [0.467, 5.653, 17.231], [5.839, 6.822, 22.893], [0.592, 1.621, 20.96], [7.59, 2.868, 22.543], [4.209, 3.04, 17.006], [9.181, 0.456, 19.224], [9.339, 9.26, 22.952], [2.286, 3.001, 18.85], [7.281, 0.574, 15.021], [9.342, 0.206, 21.435], [2.373, 5.951, 19.23], [7.589, 6.863, 20.938], [0.547, 1.908, 18.78], [8.088, 6.903, 13.092], [5.934, 5.624, 19.189], [4.142, 0.553, 17.399], [7.964, 7.272, 15.281], [4.316, 5.698, 14.478], [2.41, 4.408, 17.034], [9.759, 8.542, 15.868], [5.32, 9.972, 15.42], [0.707, 2.872, 16.635], [9.792, 6.087, 15.037], [2.084, 1.679, 13.945], [3.947, 0.606, 12.208], [3.937, 8.494, 17.705], [9.277, 4.196, 16.499], [3.922, 1.475, 15.346], [7.502, 3.075, 17.023], [7.317, 9.219, 14.21], [0.629, 1.156, 15.373], [9.914, 5.338, 13.076], [6.832, 3.526, 13.693]]}, "structure_after_r2SCAN": {"cell_angstrom": [10.5, 10.5, 28.0], "elements": "O O Si Si Si Si O Si O O O Si O O O O O O O O Si Si Si Si O O O O O O O Si O O O O O O Si O Si O O O Si Si Si Si O O Si Si Si O O O Si O O O O O O Si Si Si O O O O O O Hf O O O Hf O Hf O O Hf Hf O Hf O O O O Hf O Hf Hf O O O O O O O O O O O O O O O O Hf O O Hf Hf O Hf O O O O Hf Hf Hf O Hf Hf Hf Hf O O O O O O Hf O O O O Hf Hf O O Hf O O O Lu Lu Ho O O O O O O O Lu Lu O O Lu Lu Ho", "tags": "01000011111001110101001001000010001001101101101111101111101100010011000011211122222122212221112211222121211111121222211212121221121122211211212111111111111111111111", "positions_angstrom": [[1.488, 1.186, 6.834], [3.841, 1.578, 9.72], [5.208, 3.607, 6.178], [2.001, 6.512, 8.399], [0.108, 1.765, 7.529], [2.524, 10.424, 6.608], [8.435, 3.071, 11.342], [0.298, 0.676, 10.368], [0.926, 4.069, 13.122], [3.303, 3.811, 14.436], [7.646, 1.384, 13.034], [10.142, 4.735, 7.829], [2.964, 9.984, 8.127], [10.1, 9.807, 9.83], [4.563, 9.582, 10.177], [5.657, 7.433, 14.841], [0.076, 7.246, 5.035], [10.005, 1.113, 11.721], [6.92, 10.474, 6.047], [6.035, 6.888, 11.119], [5.449, 0.636, 6.381], [6.545, 5.991, 6.32], [4.864, 5.779, 11.384], [3.738, 6.014, 6.043], [5.057, 3.62, 7.795], [5.082, 8.937, 12.773], [7.717, 6.801, 5.564], [5.443, 2.107, 5.702], [2.614, 6.814, 5.211], [1.752, 9.341, 5.677], [2.216, 7.096, 9.87], [5.653, 4.68, 8.858], [9.348, 0.839, 7.02], [1.266, 7.563, 7.403], [8.13, 8.287, 10.652], [9.539, 5.99, 7.008], [3.376, 6.123, 7.628], [2.645, 8.768, 11.845], [8.195, 4.222, 10.241], [9.103, 8.836, 6.15], [4.043, 9.566, 11.732], [0.168, 1.748, 9.146], [10.342, 3.314, 7.048], [9.122, 0.697, 15.499], [8.428, 1.448, 11.659], [9.23, 7.217, 5.964], [2.262, 3.268, 13.297], [5.719, 8.9, 14.246], [4.54, 5.193, 9.908], [9.172, 4.288, 9.014], [3.104, 1.589, 11.164], [4.172, 0.146, 9.006], [2.166, 7.242, 11.502], [6.71, 3.91, 9.78], [8.398, 5.625, 11.03], [0.804, 6.83, 12.177], [7.597, 7.028, 11.511], [7.96, 9.428, 8.244], [1.806, 0.664, 10.842], [7.836, 0.465, 10.483], [6.523, 4.466, 5.752], [3.907, 4.44, 5.615], [3.986, 0.092, 5.861], [8.466, 9.602, 9.787], [1.427, 7.761, 5.786], [8.323, 10.082, 6.818], [5.398, 4.829, 12.545], [3.492, 6.37, 12.058], [5.176, 6.732, 5.853], [1.083, 5.178, 8.439], [6.45, 5.825, 7.971], [5.37, 0.556, 8.0], [7.608, 2.005, 18.663], [5.974, 4.737, 15.234], [7.572, 4.421, 21.036], [7.682, 5.888, 16.997], [2.373, 9.899, 17.455], [8.767, 3.913, 14.322], [7.573, 8.202, 22.415], [0.578, 6.956, 20.834], [4.073, 4.427, 21.046], [5.823, 5.538, 21.319], [4.071, 8.205, 22.421], [9.257, 5.804, 19.255], [5.823, 0.294, 21.328], [0.573, 4.426, 21.045], [9.322, 1.656, 22.808], [5.79, 0.505, 19.228], [2.322, 1.661, 22.815], [4.072, 2.957, 22.439], [5.823, 1.658, 22.806], [0.409, 6.873, 18.813], [7.637, 7.083, 18.668], [0.481, 0.372, 17.364], [2.323, 9.353, 22.852], [2.322, 4.106, 22.858], [2.339, 0.508, 19.199], [2.298, 10.407, 15.577], [9.319, 4.102, 22.857], [0.575, 9.68, 21.036], [4.065, 1.708, 20.852], [1.317, 8.165, 17.509], [2.321, 6.911, 22.799], [2.398, 6.406, 15.161], [7.571, 1.704, 20.85], [9.398, 3.051, 18.614], [2.944, 3.052, 11.784], [5.837, 3.063, 18.903], [4.26, 5.759, 17.054], [5.932, 4.431, 17.232], [7.284, 0.529, 17.15], [4.061, 6.956, 20.835], [5.687, 9.686, 17.692], [0.574, 8.203, 22.42], [5.825, 9.349, 22.847], [2.323, 0.299, 21.333], [7.573, 9.676, 21.029], [9.38, 8.266, 18.627], [7.374, 8.556, 17.053], [4.071, 9.68, 21.036], [0.759, 7.218, 15.736], [0.572, 2.956, 22.44], [4.078, 2.035, 18.756], [9.324, 6.906, 22.787], [9.11, 9.855, 17.307], [9.323, 5.537, 21.319], [2.322, 5.543, 21.324], [4.243, 6.903, 18.702], [5.906, 8.203, 19.048], [5.826, 4.103, 22.858], [5.856, 2.032, 14.73], [0.46, 5.723, 17.127], [5.821, 6.909, 22.786], [0.574, 1.708, 20.853], [7.572, 2.954, 22.436], [4.183, 3.123, 16.929], [9.165, 0.53, 19.123], [9.321, 9.347, 22.845], [2.27, 3.087, 18.758], [7.252, 0.651, 14.948], [9.324, 0.293, 21.328], [2.363, 6.004, 19.111], [7.571, 6.95, 20.832], [0.54, 1.979, 18.681], [8.013, 6.916, 13.043], [5.919, 5.7, 19.08], [4.117, 0.626, 17.302], [7.961, 7.342, 15.222], [4.307, 5.778, 14.448], [2.385, 4.478, 16.988], [9.749, 8.627, 15.779], [5.29, 10.053, 15.325], [0.715, 2.944, 16.539], [9.791, 6.153, 14.945], [2.071, 1.759, 13.846], [3.953, 0.63, 12.181], [3.912, 8.572, 17.636], [9.279, 4.265, 16.409], [3.899, 1.568, 15.27], [7.492, 3.151, 16.942], [7.31, 9.288, 14.149], [0.604, 1.222, 15.274], [9.871, 5.38, 12.994], [6.81, 3.59, 13.651]]}, "notes_on_the_results": {"known_limit": "Where our DFT code holds a lanthanide's 4f shell in the core, it uses pslibrary's PAW files with an added f projector. That projector was set by agreement with VASP, so a repeat in VASP isn't wholly independent. "}, "run_times": ["melt and quench of 2 cells with the learned potential PET-MAD, 64 runs (164 atoms): 2,231 to 6,120 s each on 4 vCPUs (AMD EPYC, Intel Xeon).", "r²SCAN relaxation in our DFT code, 128 runs (164 atoms): 119 to 1,340 s each on 16 vCPUs (AMD EPYC, Intel Xeon).", "HSE06 single point in our DFT code, 4 runs (164 atoms): 562 to 1,025 s each on 16 vCPUs (AMD EPYC, Intel Xeon)."]}